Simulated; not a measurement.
{"formula": "Ba4AgAuO6", "space_group": "Cmcm", "property": "point defect", "of": {"defect": "Ag on Ba's site", "site": ["Ba", "8e", 0.3536, 0, 0]}, "method": {"name": "DD-RSH-CAM supercell at one k-point, with the atoms held where r²SCAN left them after a search in PBEsol, and corrected for its size", "program": "VASP 6.6.1, with our DFT code for the band gap and the permittivities, and pydefect 0.10.1 for the correction"}, "notes": ["Where Ag has a partly filled d or f shell, its levels are less sure, since its structures and spins come from semilocal functionals, and a hybrid too can misplace such a shell.", "Only the nearest neighbours are listed, so longer bonds may be left out.", "The remaining notes are on the crystal's structure and ground state.", "r²SCAN puts Cu's and Ag's filled d levels too high, so such a compound's gap is typically 0.8 to 1.5 eV too narrow, and can close."], "caution": "Some of these results are doubtful; see the notes after them.", "structure": {"cell": {"a": 13.258, "b": 5.807, "c": 11.431}, "sites": [["Ag", "4c", 0, 0.4052, 0.25], ["Ba", "8e", 0.3536, 0, 0], ["Ba", "8g", 0.1457, 0.9338, 0.25], ["Au", "4a", 0, 0, 0], ["O", "8e", 0.1538, 0, 0], ["O", "8f", 0, 0.27, 0.6089], ["O", "8g", 0.1598, 0.4022, 0.25]], "relaxed_in": "r²SCAN", "starting_structure": "a measured one from the Crystallography Open Database"}, "values": {"host_band_gap_eV": 3.94, "stable_charges": [0, -1, -3], "transition_levels": [{"charges": "0/-1", "above_valence_band_eV": 0.61, "below_conduction_band_eV": 3.34}, {"charges": "-1/-3", "above_valence_band_eV": 2.63, "below_conduction_band_eV": 1.31}]}, "ground_state": {"method": "r²SCAN", "program": "our DFT code", "energy_above_hull_meV_per_atom": 0, "magnetic_order": "none"}, "notes_on_the_results": {"notes": ["Charges from +1 to −3 were calculated, in a supercell of 72 atoms whose images lie 10.9 Å apart. There, at one mean-value k-point, away from Γ, VASP relaxed 20 defect structures with PBEsol, and then, with r²SCAN, the best at each charge that the defect held. A relaxation stops, often at its first step in the second functional, once it is predicted to gain under 4 meV more in the first or 8 meV in the second, and that gain is counted. One that runs out of steps may have up to 50 meV left. The size correction (after Kumagai and Oba) uses a static permittivity of 12 to 20 by axis. Of two sites it is on the one that is lowest at a charge of −1, by 0.08 eV in PBEsol. Its other charges were started only there, and on another site its levels may differ.", "VASP then ran DD-RSH-CAM on six of the defect's structures and on the perfect cell, with the atoms held. Those are the states that were stable in r²SCAN or might become so, with any other spin that lay lowest in PBEsol but that neither of the two could hold, and the hybrid hasn't tested any other charge. The valence-band top is the perfect cell's highest level, moved by r²SCAN's step from its k-point to the true top, and the gap of 3.9 eV is DD-RSH-CAM's by our DFT code. These values leave out spin–orbit coupling, which hardly changes the ground state's gap. DD-RSH-CAM's share of exact exchange falls from 100% at short range to 20% at long range, which is the inverse of the crystal's electronic permittivity, and is half way between at 0.4 Å. Where a band edge is made of d levels whose shell isn't full, DD-RSH-CAM's gap can be far too wide: by 1 to 3 eV in the monoxides from MnO to NiO (Liu et al., 2020, J. Phys.: Condens. Matter 32, 015502). In our tests it is 0.7 eV too wide in TiO₂, whose shell is empty, and in LiCoO₂, whose cobalt has no moment, it is 6.5 eV where HSE06 gives 4.2.", "As the Fermi level rises through the gap, the defect's charge goes from 0 to −1, then −3. (0/−1) lies 0.61 eV above the valence-band top and 3.34 eV below the conduction-band bottom. (−1/−3) lies 2.63 eV above the valence-band top and 1.31 eV below the conduction-band bottom. It takes more than one electron at once (negative U), and there the charge −2 lies 0.22 eV higher. No positive state was found to be stable in the gap (though the crossing (+1/0) lies only 0.10 eV inside the valence band).", "Counting from the valence-band top, the study from r²SCAN's energies, in HSE06's gap of 3.1 eV, has (+1/0) at 0.20 eV; (0/−1) at 0.66 eV; (−1/−3) at 2.27 eV. That puts (+1/0) 2.86 eV, (0/−1) 2.40 eV and (−1/−3) 0.79 eV below HSE06's conduction-band bottom.", "At a charge of −1, it has 4 O at 2.43 to 2.70 Å and 1 Ag at 2.86 Å, where Ba had 7 O at 2.65 to 2.92 Å (of which 3 O are now 3.18 to 3.85 Å away), and lies 0.8 Å off the site. At a charge of 0, with one unpaired electron and 94% of the atoms' spin on one Ag and four O, it has 4 O at 2.22 to 2.45 Å, where Ba had 7 O at 2.65 to 2.92 Å (of which 3 O are now 3.27 to 3.97 Å away), and lies 0.9 Å off the site. At a charge of −3, it has 4 O at 2.05 to 3.00 Å, where Ba had 7 O at 2.65 to 2.92 Å (of which 3 O are now 3.29 to 3.69 Å away), and lies 0.6 Å off the site, and one O atom has moved 0.8 Å towards the defect's site.", "At a charge of +1, DD-RSH-CAM leaves a force of 0.9 eV/Å, net of any in the perfect cell, on an atom of a localised state that misses being stable by 0.10 eV, so that state might gain up to some tenths of an eV by relaxing.", "In the study in r²SCAN, the last electron at a charge of −3 is bound hardly more deeply, if at all, than one that traps itself in the perfect crystal, which gains 0.78 eV with its self-interaction avoided. So it may belong or pass to the host, and that charge may not be stable."], "on_the_method": {"known_error": "This sort of defect wasn't checked systematically, but donors' levels deeper than 0.1 eV were 0.4 eV from measured ones on average, and anion vacancies' 0.2 eV."}}, "run_times": {"this_property": ["Our DFT code, r²SCAN DFPT permittivity and Born charges with their ground state (24 atoms, 40 k-points, further k-points of its own for the field's response): 96 s on 16 vCPUs (Intel Xeon).", "Our DFT code, RPA@r²SCAN dielectric matrix at one q-point with its ground state (24 atoms, 3 k-points, 1,836 empty bands, 150 eV screening cutoff): 40 s on 16 vCPUs (AMD EPYC).", "Our DFT code, DD-RSH-CAM single point (24 atoms, 24 k-points): 2.8 min on 16 vCPUs (Intel Xeon).", "Our DFT code, DD-RSH-CAM's screened stand-in single point with band energies (24 atoms, 24 k-points, bands at 5 k-points): 4.8 min on 16 vCPUs (AMD EPYC).", "Our DFT code, r²SCAN single point (24 atoms, 24 k-points): 23 s on 4 vCPUs (AMD EPYC).", "Our DFT code, HSE06 single point with band energies (24 atoms, 24 k-points, bands at 5 k-points): 4.9 min on 16 vCPUs (AMD EPYC).", "Our DFT code, r²SCAN single point with band energies (24 atoms, 75 k-points, bands at 4 k-points): 11 s on 16 vCPUs (AMD EPYC).", "Our DFT code, r²SCAN DFPT Γ-point phonons, permittivity and Born charges with their ground state (24 atoms, 40 k-points, further k-points of its own for the field's response): 8.4 min on 16 vCPUs (Intel Xeon).", "pydefect, finite-size charge corrections, 31 runs: 2 to 6 s each on 4 vCPUs (AMD EPYC), summing to 95 s.", "Its runs, timed or not, include those on the perfect crystal, and the semilocal search for the defect's structures."]}}